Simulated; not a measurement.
{"material": "K on 3C-SiC(110)", "family": "contacts to silicon carbide", "design": {"semiconductor": "3C-SiC", "face": "(110)", "contact": "K"}, "name": "K on 3C-SiC(110)", "semiconductor": "3C-SiC", "semiconductor_face": "(110)", "contact": "K", "contact_structure": "bcc", "contact_space_group": "Im-3m", "spin": "none, so any magnetic order is left out", "terminating_element": null, "segregated_element": null, "method": "Periodic cells of alternating semiconductor and contact, each with two interfaces and its own orientation of the contact, which takes the strain. The learned potential PET-MAD chose each cell's endings and arrangement. Our DFT code then relaxed all but the semiconductor's middle in r²SCAN (PAW, 480 eV). A barrier joins r²SCAN's Fermi level to the bulk's HSE06 band edges through the electrostatic potential in that middle, with spin–orbit coupling in the valence edge. It and the interface energy are means of the cell's two interfaces. The interface energy is against the bulk semiconductor and the strained contact, whose strain energy is the learned potential's, at the chemical potentials given, which are in the middle of any range that is left free, and against the pure element for any added atoms. That with no reservoir has each cell at the potentials that favour it least, of those that the two crystals allow. A relaxation has settled once its forces are under 0.12 eV/Å and the next step promises under 0.03 eV, or once they are under 0.35 eV/Å and two steps have gained under 0.03 eV.", "check_against_measurements": {"summary": "This method failed its comparison with measurements on such contacts. Against 8 published barriers of cleanly laid or reacted contacts on bare 6H-SiC, it was 0.39 eV off (root mean square), and 0.18 eV too high on average. Seven more, on oxygen-covered 3C-SiC, were 0.71 eV too low. Over all 15, the difference between two contacts was 0.51 eV off, which is worse than the 0.41 eV of predicting none, and had the right sign in only 12 of 23 pairs that differ by 0.2 eV or more. Most compounds, and interface energies, are unchecked. The calculated gaps are 0.11 to 0.14 eV under the measured ones in Hara's thesis (Kyoto University). So these values are this method's, and aren't known to be a real contact's.", "properties": {}}, "notes": ["with one cell, the barrier is that of the arrangement found, and another search could give a different one", "every interface is clean and at 0 K; the search lets the outer 3 to 4 Å of each crystal mix, which for a reactive metal can take up most or all of the contact, as that may be only 11 Å thick", "the search is short and can miss the lowest arrangement, and the barriers have no image lowering or band bending", "the k-mesh is shifted to leave out the zone's centre, so states at a band's very edge aren't sampled; a negative barrier means that the Fermi level lies in the band, and its size is rough", "VASP supplied the band edges' small steps from the k-mesh to the true extrema, and the spin–orbit shift"], "electron_barrier_eV": 1.03, "hole_barrier_eV": 1.19, "hse06_band_gap_eV": 2.22, "interface_energy_J_per_m2": 2.09, "interface_energy_with_no_reservoir_J_per_m2": 2.3, "values_are": "means over the cells", "cells_without_a_result": 0, "barrier_standard_error_eV": 0.27, "barrier_standard_error_is": "from the 0.27 eV by which such a contact's cells usually scatter", "chemical_potentials_against_the_elements_eV": {"Si": -0.36, "C": -0.36, "K": 0.0}, "cells": [{"contact_face": "(110)", "contact_strains_percent": [-0.2, -0.2], "area_angstrom2": 40.2, "formula": "C48K8Si51", "electron_barrier_eV": 1.03, "hole_barrier_eV": 1.19, "interface_energy_J_per_m2": 2.09, "k_mesh": [6, 4, 1], "largest_force_eV_per_angstrom": 0.078, "relaxation_settled": true, "thickest_mixed_layer_angstrom": 0.0, "contact_atoms": 8, "contact_atoms_over_3.6_angstrom_from_the_semiconductors": 4, "structure_from_the_learned_potential": {"lattice_angstrom": [[3.079, 4.354, 0.0], [-6.157, 4.354, 0.0], [-1.938, 0.336, 40.176]], "species": ["K", "K", "Si", "C", "C", "C", "Si", "Si", "Si", "Si", "Si", "C", "C", "Si", "C", "C", "Si", "Si", "C", "C", "Si", "Si", "C", "C", "Si", "C", "Si", "Si", "C", "Si", "C", "Si", "C", "Si", "C", "Si", "C", "Si", "C", "Si", "C", "Si", "C", "Si", "C", "Si", "C", "Si", "C", "Si", "C", "Si", "C", "Si", "C", "Si", "C", "Si", "C", "Si", "C", "Si", "C", "Si", "C", "Si", "C", "Si", "C", "Si", "C", "Si", "C", "Si", "C", "Si", "C", "Si", "C", "Si", "C", "Si", "Si", "C", "C", "C", "Si", "C", "Si", "C", "Si", "C", "Si", "Si", "C", "Si", "Si", "C", "C", "Si", "Si", "K", "K", "K", "K", "K", "K"], "cartesian_positions_angstrom": [[-2.708, 8.035, -14.218], [0.003, 4.808, -13.896], [-3.104, 4.872, -12.88], [-3.103, 3.27, -11.662], [0.056, 3.184, -11.607], [-3.092, 7.691, -11.532], [-1.683, 6.549, -11.531], [-4.511, 6.538, -11.524], [-1.504, 2.416, -11.314], [0.014, 4.327, -10.083], [0.008, 0.014, -10.054], [-1.56, 1.097, -10.038], [-1.532, 5.413, -10.019], [-3.095, 4.356, -9.999], [-4.606, 5.432, -9.984], [0.003, 3.269, -8.49], [-1.548, 6.525, -8.475], [1.548, 2.184, -8.467], [-3.078, 7.633, -8.476], [-3.08, 3.253, -8.473], [-1.538, 2.182, -8.452], [-0.002, 4.354, -6.94], [-1.538, 1.085, -6.93], [-1.542, 5.441, -6.932], [0.007, -0.001, -6.933], [-4.617, 5.448, -6.926], [-3.083, 4.356, -6.929], [-1.54, 6.53, -5.389], [-3.079, 3.265, -5.39], [-4.617, 6.533, -5.387], [-3.078, 7.621, -5.388], [-1.539, 2.178, -5.387], [-0.0, 3.267, -5.393], [-3.079, 4.354, -3.848], [-1.539, 5.442, -3.848], [-6.157, 4.354, -3.848], [-4.618, 5.442, -3.848], [0.0, 4.354, -3.848], [-1.539, 1.088, -3.848], [-1.539, 6.531, -2.309], [-3.079, 3.265, -2.309], [-4.618, 6.531, -2.309], [-3.079, 7.619, -2.309], [-1.539, 2.177, -2.309], [0.0, 3.265, -2.309], [-3.079, 4.354, -0.77], [-1.539, 5.442, -0.77], [-6.157, 4.354, -0.77], [-4.618, 5.442, -0.77], [0.0, 4.354, -0.77], [-1.539, 1.088, -0.77], [-1.539, 6.531, 0.77], [-3.079, 3.265, 0.77], [-4.618, 6.531, 0.77], [-3.079, 7.619, 0.77], [-1.539, 2.177, 0.77], [0.0, 3.265, 0.77], [-3.079, 4.354, 2.309], [-1.539, 5.442, 2.309], [-6.157, 4.354, 2.309], [-4.618, 5.442, 2.309], [0.0, 4.354, 2.309], [-1.539, 1.088, 2.309], [-1.539, 6.531, 3.848], [-3.079, 3.265, 3.848], [-4.618, 6.531, 3.848], [-3.079, 7.619, 3.848], [-1.539, 2.177, 3.848], [0.0, 3.265, 3.848], [-3.08, 4.355, 5.384], [-1.539, 5.439, 5.386], [-6.156, 4.356, 5.386], [-4.617, 5.446, 5.395], [0.0, 4.351, 5.393], [-1.54, 1.088, 5.391], [-1.538, 6.526, 6.924], [-3.082, 3.264, 6.918], [-1.543, 2.175, 6.933], [-3.073, 7.621, 6.924], [1.543, 2.182, 6.941], [-0.002, 3.262, 6.943], [-3.079, 4.348, 8.456], [0.003, 0.014, 8.454], [-1.544, 5.433, 8.467], [-1.539, 1.074, 8.472], [-4.613, 5.455, 8.494], [-0.002, 4.343, 8.49], [-3.068, 3.2, 9.946], [-1.569, 6.546, 9.989], [-3.079, 7.666, 9.99], [-1.536, 2.132, 10.026], [-0.012, 3.262, 10.068], [-4.592, 6.527, 10.071], [-2.976, 4.206, 11.492], [-1.665, 5.545, 11.55], [-6.128, 4.345, 11.585], [-0.152, 4.384, 11.619], [-4.472, 5.386, 11.637], [-1.564, 1.094, 11.666], [-3.064, 6.432, 12.774], [-1.58, 2.651, 12.918], [-5.375, 5.025, 14.599], [-0.731, 5.27, 14.648], [-3.328, 6.954, 18.805], [-1.75, 2.671, 17.898], [-4.808, 4.758, 23.145], [-0.229, 4.858, 21.671]]}, "structure_relaxed_in_r2scan": {"lattice_angstrom": [[3.079, 4.354, 0.0], [-6.157, 4.354, 0.0], [-1.921, 0.286, 40.08]], "species": ["K", "K", "Si", "C", "C", "C", "Si", "Si", "Si", "Si", "Si", "C", "C", "Si", "C", "C", "Si", "Si", "C", "C", "Si", "Si", "C", "C", "Si", "C", "Si", "Si", "C", "Si", "C", "Si", "C", "Si", "C", "Si", "C", "Si", "C", "Si", "C", "Si", "C", "Si", "C", "Si", "C", "Si", "C", "Si", "C", "Si", "C", "Si", "C", "Si", "C", "Si", "C", "Si", "C", "Si", "C", "Si", "C", "Si", "C", "Si", "C", "Si", "C", "Si", "C", "Si", "C", "Si", "C", "Si", "C", "Si", "C", "Si", "Si", "C", "C", "C", "Si", "C", "Si", "C", "Si", "C", "Si", "Si", "C", "Si", "Si", "C", "C", "Si", "Si", "K", "K", "K", "K", "K", "K"], "cartesian_positions_angstrom": [[-2.718, 8.02, -14.229], [0.062, 4.865, -13.849], [-3.091, 4.878, -12.887], [-3.107, 3.273, -11.675], [0.045, 3.175, -11.618], [-3.102, 7.693, -11.517], [-1.689, 6.557, -11.532], [-4.513, 6.535, -11.53], [-1.514, 2.397, -11.323], [0.006, 4.325, -10.089], [0.004, 0.027, -10.042], [-1.567, 1.095, -10.027], [-1.532, 5.419, -10.023], [-3.098, 4.35, -9.994], [-4.61, 5.431, -9.981], [0.002, 3.266, -8.491], [-1.547, 6.525, -8.475], [1.548, 2.18, -8.468], [-3.079, 7.633, -8.472], [-3.081, 3.254, -8.469], [-1.541, 2.183, -8.451], [-0.001, 4.35, -6.942], [-1.537, 1.083, -6.93], [-1.543, 5.438, -6.932], [0.007, -0.004, -6.932], [-4.616, 5.444, -6.923], [-3.084, 4.353, -6.927], [-1.542, 6.528, -5.39], [-3.079, 3.263, -5.39], [-4.616, 6.532, -5.388], [-3.078, 7.621, -5.387], [-1.538, 2.177, -5.388], [-0.0, 3.267, -5.394], [-3.079, 4.354, -3.848], [-1.539, 5.442, -3.848], [-6.157, 4.354, -3.848], [-4.618, 5.442, -3.848], [0.0, 4.354, -3.848], [-1.539, 1.088, -3.848], [-1.539, 6.531, -2.309], [-3.079, 3.265, -2.309], [-4.618, 6.531, -2.309], [-3.079, 7.619, -2.309], [-1.539, 2.177, -2.309], [0.0, 3.265, -2.309], [-3.079, 4.354, -0.77], [-1.539, 5.442, -0.77], [-6.157, 4.354, -0.77], [-4.618, 5.442, -0.77], [0.0, 4.354, -0.77], [-1.539, 1.088, -0.77], [-1.539, 6.531, 0.77], [-3.079, 3.265, 0.77], [-4.618, 6.531, 0.77], [-3.079, 7.619, 0.77], [-1.539, 2.177, 0.77], [0.0, 3.265, 0.77], [-3.079, 4.354, 2.309], [-1.539, 5.442, 2.309], [-6.157, 4.354, 2.309], [-4.618, 5.442, 2.309], [0.0, 4.354, 2.309], [-1.539, 1.088, 2.309], [-1.539, 6.531, 3.848], [-3.079, 3.265, 3.848], [-4.618, 6.531, 3.848], [-3.079, 7.619, 3.848], [-1.539, 2.177, 3.848], [0.0, 3.265, 3.848], [-3.081, 4.354, 5.385], [-1.539, 5.439, 5.387], [-6.156, 4.353, 5.387], [-4.619, 5.446, 5.394], [-0.001, 4.35, 5.394], [-1.54, 1.086, 5.391], [-1.539, 6.525, 6.927], [-3.084, 3.266, 6.919], [-1.546, 2.177, 6.932], [-3.073, 7.62, 6.922], [1.543, 2.182, 6.94], [-0.004, 3.26, 6.938], [-3.081, 4.347, 8.458], [-0.001, 0.013, 8.448], [-1.544, 5.433, 8.472], [-1.541, 1.072, 8.465], [-4.616, 5.454, 8.492], [-0.002, 4.339, 8.488], [-3.071, 3.208, 9.948], [-1.565, 6.558, 9.989], [-3.082, 7.67, 9.981], [-1.542, 2.124, 10.024], [-0.01, 3.262, 10.062], [-4.595, 6.526, 10.066], [-2.963, 4.21, 11.504], [-1.663, 5.569, 11.565], [-6.132, 4.346, 11.588], [-0.149, 4.391, 11.621], [-4.469, 5.394, 11.653], [-1.564, 1.095, 11.675], [-3.055, 6.456, 12.762], [-1.564, 2.663, 12.908], [-5.357, 4.994, 14.573], [-0.707, 5.256, 14.648], [-3.348, 6.968, 18.884], [-1.755, 2.691, 17.923], [-4.784, 4.792, 23.144], [-0.245, 4.875, 21.628]]}}], "notes_on_the_results": {"notes": ["the search could add or remove atoms at the chemical potentials given, as if from a reservoir, and the interface energy includes what that gained; had the two crystals been their only source, with pure elements left over, the same cells would give 2.30 J/m², or less if those elements reacted in turn"]}, "run_times": ["structure search with the learned potential PET-MAD (107 atoms): 409 s on 16 vCPUs (AMD EPYC).", "r²SCAN relaxation in our DFT code (107 atoms): 73 s on 16 vCPUs (AMD EPYC).", "r²SCAN single point in our DFT code (107 atoms): 150 s on 16 vCPUs (AMD EPYC)."]}